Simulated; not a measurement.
{"formula": "CrNi2Zn", "space_group": "P4/mmm", "property": "Bader charges", "method": {"name": "r²SCAN, with Bader's analysis of the density", "program": "our DFT code", "known_error": "In our tests on over 100 crystals, our DFT code's and VASP's mean charges of an element differed by 0.01 e in the median, and by about 0.3 e at most, in perchlorates, where our DFT code's match a calculation with all the electrons."}, "notes": ["A Bader charge is not an oxidation state: in a salt it's usually smaller, and in an alloy it also counts how the atoms share the space.", "Our own script averages the atoms' charges, and gives any maximum of the density on a bond between two like atoms of a non-metal or metalloid to those atoms.", "Electrons between the atoms, as in an electride, count as an atom's unless the density has a maximum there.", "The remaining notes are on the crystal's structure and ground state.", "r²SCAN puts the magnetic metals Cr, Fe and Co too low in energy beside many of their compounds, so one that has been made can seem unstable, most of all where that element is among its competing phases.", "r²SCAN can give a metal moments that are too large, or that the real one lacks, and can choose the wrong order."], "values": {"mean_charges_e": {"Cr": 0.66, "Ni": -0.42, "Zn": 0.19}, "mean_basin_volumes_Å3": {"Cr": 10.5, "Ni": 12.4, "Zn": 11.2}}, "structure": {"cell": {"a": 2.581, "c": 6.976}, "sites": [["Cr", "1a", 0, 0, 0], ["Ni", "2h", 0.5, 0.5, 0.2533], ["Zn", "1b", 0, 0, 0.5]], "relaxed_in": "r²SCAN", "starting_structure": "a calculated one from the Alexandria database"}, "ground_state": {"method": "r²SCAN", "program": "our DFT code", "energy_above_hull_meV_per_atom": 6, "magnetic_order": "antiferromagnetic"}, "run_times": {"this_property": ["Our DFT code, r²SCAN single point with Bader charges (8 atoms, 968 k-points, spin-polarised): 64 s on 4 vCPUs (AMD EPYC)."]}}